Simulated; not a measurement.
{"formula": "Ba3Zn3(TeO6)(PO4)2", "space_group": "P321", "property": "lattice thermal conductivity", "of": {"temperature_K": 600}, "method": {"name": "the phonons' Boltzmann equation with three-phonon, four-phonon and isotope scattering, and wave-like tunnelling between branches, on forces from r²SCAN", "program": "The DFT code, phono3py 4.13 and FourPhonon 1.3, with our own scripts for the force constants", "known_error": "In our tests near 300 K, some in PBEsol, crystals that were too anharmonic for this method or had imaginary modes came out at 0.3 to 4 times the measured value."}, "notes": ["An element's sites are numbered in the order in which the structure lists them.", "Wavevectors q are in the reciprocal axes of the conventional cell.", "The values leave out spin–orbit coupling.", "The remaining notes are on the crystal's structure and ground state.", "The gap in r²SCAN is typically 20 to 30% too narrow, by our tests."], "caution": "Some of these results are doubtful; see the notes after them.", "structure": {"cell": {"a": 8.486, "c": 5.294}, "sites": [["Ba", "3e", 0.438, 0, 0], ["Zn", "3f", 0.7657, 0, 0.5], ["P", "2d", "1/3", "2/3", 0.535], ["Te", "1a", 0, 0, 0], ["O", "2d", "1/3", "2/3", 0.2463], ["O", "6g", 0.0982, 0.2164, 0.207], ["O", "6g", 0.1879, 0.7069, 0.645]], "relaxed_in": "r²SCAN", "starting_structure": "a measured one from the Crystallography Open Database"}, "values": {"conductivity_W_per_m_K": null}, "ground_state": {"method": "r²SCAN", "program": "dft", "energy_above_hull_meV_per_atom": 0, "magnetic_order": "none"}, "notes_on_the_results": {"notes": ["The conductivity isn't settled, since at 600 K the calculated widths of its phonons are on average 10.2% of their frequencies, and we trust this perturbation theory only up to 8%. Without four-phonon scattering, whose calculated rates are unsure once they are so high, the mean width would be 6.7%. The fitted force constants give no imaginary phonon.", "The solution itself came to 1.05 W/(m K), as a mean over directions. That and the figures below may be far off, and count as no values. In our tests, crystals that were too anharmonic mostly came out at 0.4 to 0.9 times their measured conductivities, but CuI at 4 times. The force constants were fitted to the forces in 62 randomly displaced supercells, with Born charges found by perturbation theory with r²SCAN.", "By direction, the solution came to 0.90 W/(m K) in the plane of a and b, and 1.35 along c.", "The heat capacity is 2.61 MJ/(m³ K). In displacements as large as classical thermal motion's, the cubic forces are 20% of the harmonic ones. The strongest bonds set that figure, which says little of a loosely held atom. Over all the modes, most of which carry little heat, the phonons' widths are on average 10.2% of their frequencies, and would be 6.7% without four-phonon scattering. Four-phonon collisions make 22% of the scattering of those that carry the heat.", "Half of the heat is carried by phonons below 40 cm⁻¹, and nine tenths below 214, in a spectrum that reaches 1101 and whose widest gap runs from 737 to 946. Half is carried by free paths of over 12 nm, in modes that hold 0.36% of the heat capacity. Half is carried by phonons that are faster than 2.4 km/s, and half by those that live longer than 4.0 ps. These medians follow whichever modes still carry the heat, so more scattering can raise them.", "By frequency, in steps of 50 cm⁻¹ from zero, the shares of the heat are 68, 14, 4, 2, 4, 0, 1, 0, 0 and 0%, with 5% above 500. By branch, counted from the lowest at each wavevector, the first 6 carry 29, 31, 18, 1, 1 and 0%, and the other 63 together 19%.", "These are the 8 modes with the largest shares of the heat on this mesh of 225 wavevectors, each with its number of equivalent wavevectors, its frequency, speed and lifetime, and their joint share: branch 1 at q = (1/5, 0, 0), ×6, 22 cm⁻¹, 2.4 km/s, 16 ps, 10.2%; branch 2 at q = (1/5, 0, 0), ×6, 26 cm⁻¹, 2.7 km/s, 10.0 ps, 8.7%; branch 3 at q = (0, 0, 1/9), ×2, 40 cm⁻¹, 5.4 km/s, 7.3 ps, 6.5%; branch 3 at q = (1/5, 0, 0), ×6, 40 cm⁻¹, 3.6 km/s, 3.5 ps, 5.2%; branch 2 at q = (0, 1/5, 1/9), ×6, 31 cm⁻¹, 2.5 km/s, 7.2 ps, 4.4%; branch 1 at q = (1/5, 0, 1/9), ×6, 27 cm⁻¹, 2.2 km/s, 9.4 ps, 4.1%; branch 2 at q = (0, 0, 1/9), ×2, 21 cm⁻¹, 3.0 km/s, 14 ps, 3.7%; branch 2 at q = (1/5, 0, 1/9), ×6, 29 cm⁻¹, 2.3 km/s, 7.0 ps, 3.6%. The modes nearest Γ also stand for the longer waves that the mesh misses, so their shares, and those of the lowest frequencies, depend on the mesh. The four-phonon rates are sampled at random, so the lifetime and share of a mode that is scattered mostly that way can be far off.", "It would be 19% higher without four-phonon scattering, the same with one isotope of each element, and the same by relaxation times, which treat every collision as resisting the flow. Tunnelling between modes gives 47% of it, or 0.49 W/(m K), which is left out of the shares of the heat above. Our own correction for the longest sound waves, which phono3py's mesh samples poorly, gives 12% of the conductivity. In grains of 100 nm, whose walls scatter every phonon, it is 0.96 W/(m K), or 91% as much. Of the heat in those grains, tunnelling aside, half is carried below 40 cm⁻¹ and nine tenths below 225, and the lowest three branches carry 74%. With the bulk crystal's tunnelling, the conductivity within such a grain is 0.82 W/(m K) along a, 0.82 along b and 1.23 along c. Tunnelling isn't calculated again for the mean values without four-phonon scattering, with one isotope of each element and in grains, but is held at 0.49 W/(m K).", "By the fitted force constants, the lowest optical mode at Γ is 63 cm⁻¹, with 55% of its kinetic energy on O (39% on O2 and 16% on O3), 28% on Ba and 16% on Te; and the lowest mode of the waves that double the cell, at L, is 44 cm⁻¹, moving the atoms mostly perpendicular to c, with 55% of its kinetic energy on Ba, 22% on Te and 18% on O (15% on O2).", "At 600 K its phonons are strongly damped. Heat then also shifts their frequencies, which is left out, and can change the value by a third or more.", "A separate calculation of its harmonic spectrum, by frozen waves, found no imaginary mode at its own wavevectors."]}, "run_times": {"this_property": ["Drawing of randomly displaced supercells: 2 s on 4 vCPUs (Intel Xeon).", "r²SCAN single point, 66 runs: from 9 s (69 atoms, 4 k-points) to 32 s (115 atoms, 2×2×2 k-mesh) on 16 vCPUs (AMD EPYC), summing to 17 min.", "r²SCAN DFPT permittivity and Born charges with their ground state (23 atoms, 36 k-points, further k-points of its own for the field's response): 27 s on 16 vCPUs (AMD EPYC).", "phono3py and FourPhonon, phonon Boltzmann transport with three-phonon scattering and randomly sampled four-phonon processes, after a fit of force constants to given forces (23 atoms, 225 three-phonon q-points): 2.5 min on 16 vCPUs (AMD EPYC).", "Together these used 5.4 vCPU-hours."]}}